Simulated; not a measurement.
{"formula": "VFeNiGa", "space_group": "I-4m2", "property": "magnetic ground state among collinear orders", "method": {"name": "r²SCAN", "program": "dft", "known_error": "On metals of V to Ni other than oxides and halides in our tests, it told rightly whether a magnet has a net moment or is an antiferromagnet in 82 of 96, made strong magnets' net moments 14% too large on average, and gave moments to 13 of 22 that have no magnetic order. Its competing phases and elements may have used any of our builds. Put on one zero, their energies agreed within 0.13 meV per atom in nine of ten, but about one magnetic run in fifty ended in another state."}, "notes": ["The moments are spins alone, and a site's is that within a sphere whose radius is about 0.4 of its atom's shortest bond.", "r²SCAN puts the magnetic metals Cr, Fe and Co too low in energy beside many of their compounds, so one that has been made can seem unstable, most of all where that element is among its competing phases.", "Plain r²SCAN's moments in the antiferromagnetic metals that we tested were about right where the measured ones are large, but 1 to 2 μB too high where those are about 2 μB or less. Plain r²SCAN also gives moments, small or large, to many metals that have no magnetic order."], "caution": "Some of these results are doubtful; see the notes after them.", "structure": {"cell": {"a": 4.062, "c": 5.824}, "sites": [["V", "2a", 0, 0, 0], ["Fe", "2c", 0, 0.5, 0.25], ["Ni", "2d", 0, 0.5, 0.75], ["Ga", "2b", 0, 0, 0.5]], "relaxed_in": "r²SCAN", "starting_structure": "a calculated one from the Alexandria database"}, "values": {"magnetic_order": "antiferromagnetic", "kind_of_order_is_decided_in_this_method": true, "net_moment_μB_per_formula_unit": 0.0, "site_moments_μB": {"Fe": [2.1, -2.1], "Ni": [0.09, -0.09]}, "list_of_orders": [{"order": "the ground state's order (spins opposed in 2/3 of the Fe–Fe pairs at 4.07 Å and none at 5.75 Å)", "energy_meV_per_magnetic_atom": -37}, {"order": "spins opposed in 2/3 of the Fe–Fe pairs at 4.07 Å and 1/3 at 5.75 Å", "energy_meV_per_magnetic_atom": -19.3}, {"order": "parallel spins (1.5 μB on Fe and 0.6 μB on Ni)", "energy_meV_per_magnetic_atom": 0}]}, "ground_state": {"method": "r²SCAN", "program": "dft", "energy_above_hull_meV_per_atom": 38}, "notes_on_the_results": {"notes": ["By their coarse meshes of k-points, the list's energies can be several meV off.", "The crystal's relaxation moved far from the starting structure.", "The crystal's structure is within 0.1 Å of space group F-43m.", "Spins are parallel out to 4.06 Å, and opposed in all of the Fe–Fe pairs at 4.09 Å and in none at 5.74 Å. The spins form alternating (001) layers, 2.9 Å apart.", "This is the lowest state found from 19 collinear starts. The list's distances and energies, per Fe, are from rougher runs with fewer k-points, on the structure relaxed from parallel spins. With the two compared states relaxed and with the full k-points, this state lies 41 meV per Fe below parallel spins. The list leaves out further states, from +1.1 up."]}}